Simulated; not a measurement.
{"formula": "C9H13ClCuN2O3", "space_group": "P2_1", "property": "band gap", "method": {"name": "HSE06, without phonons or spin–orbit coupling", "program": "dft", "known_error": "In our tests on nine magnetic oxides of copper, HSE06's gap was always wider than the measured one, by 1.4 eV on average."}, "notes": ["The least direct gap is taken within one spin.", "Excitations within a partly filled d shell can absorb light far below this gap.", "Coordinates of k are in the reciprocal axes of the conventional cell.", "The remaining notes are on the crystal's structure and ground state.", "r²SCAN binds monovalent Cu in oxides too weakly against divalent Cu and the metal, by about 0.1 eV for each Cu atom in our test against measurement. So it makes Cu₂O unstable against CuO and Cu, though the real one is stable. r²SCAN binds monovalent Cu in halides too weakly against divalent Cu and the metal, by 0.3 to 0.5 eV for each Cu atom in our tests against measurement. So it makes the real CuCl, CuBr and CuI unstable, and halides with less Cu too stable.", "r²SCAN+rVV10 can choose the wrong magnetic order, or give one to a crystal that really has none."], "caution": "The crystal's structure or ground state is in some doubt; see the notes after the results.", "structure": {"cell": {"a": 3.914, "b": 19.2, "c": 7.167, "beta": 92.82}, "sites": [["N", "2a", 0.0045, 0, 0.2628], ["N", "2a", 0.2064, 0.1255, 0.214], ["H", "2a", -0.0406, 0.7908, 0.1598], ["H", "2a", 0.0712, 0.6612, 0.3617], ["H", "2a", 0.0871, 0.0247, 0.5496], ["H", "2a", 0.1349, 0.2804, 0.5482], ["H", "2a", 0.0877, 0.8953, 0.5616], ["H", "2a", 0.241, 0.3936, 1.009], ["H", "2a", 0.2319, 0.8046, 0.9755], ["H", "2a", 0.322, 0.5445, 0.5431], ["H", "2a", 0.2443, 0.9283, 0.8439], ["H", "2a", 0.3701, 0.8279, 0.2087], ["H", "2a", 0.3888, 0.2959, 0.2419], ["H", "2a", 0.4289, 0.1916, 0.0302], ["H", "2a", 0.4773, 0.9073, 0.5646], ["Cu", "2a", 0.2303, 0.0408, 0.0601], ["C", "2a", -0.0003, 0.8977, 0.0747], ["C", "2a", 0.0522, 0.5435, 0.5776], ["C", "2a", 0.0394, 0.1709, 0.505], ["C", "2a", 0.0833, 0.4343, 0.7444], ["C", "2a", 0.0665, 0.116, 0.3801], ["C", "2a", 0.153, 0.2363, 0.4551], ["C", "2a", 0.1524, 0.8258, 0.1076], ["C", "2a", 0.2929, 0.2455, 0.2821], ["C", "2a", 0.3171, 0.1887, 0.1654], ["O", "2a", 0.2243, 0.4002, 0.6178], ["O", "2a", 0.2281, 0.942, 0.9788], ["O", "2a", 0.2923, 0.8958, 0.6465], ["Cl", "2a", 0.4034, 0.5741, 0.1502]], "relaxed_in": "r²SCAN+rVV10", "starting_structure": "a measured one from the Crystallography Open Database"}, "values": {"band_gap_eV": 3.86, "gap_type": "between opposite spins", "valence_top_at": "Γ", "conduction_bottom_at": "zone-boundary point k = (0.5, 0, 0)", "least_direct_gap_eV": 3.87, "least_direct_gap_at": "zone-boundary point k = (0.5, 0, 0)", "sizes_of_the_largest_moments_within_atomic_spheres_μB": {"Cu": 0.7}}, "ground_state": {"method": "r²SCAN+rVV10", "program": "dft", "energy_above_hull_meV_per_atom": 185, "band_gap_eV": 1.67, "magnetic_order": "ferromagnetic", "kind_of_order_is_decided_in_this_method": false}, "notes_on_the_results": {"notes": ["The valence top is in the majority spin, and the conduction bottom in the other.", "The remaining notes are on the crystal's structure and ground state.", "Its volume ends 5% smaller than in the measured structure from which it began. The calculation leaves out thermal and zero-point expansion.", "The magnetic order is undecided, since the lowest states are too close to rank with confidence.", "The gap depends on the order: in r²SCAN+rVV10 and on the same k-points, another state, with opposed spins and no net moment, has a gap that is 0.12 eV wider."]}, "run_times": {"this_property": ["HSE06 single point with band energies (58 atoms, 18 k-points, bands at 10 k-points, spin-polarised): 2.1 min on 32 vCPUs (AMD EPYC)."]}}